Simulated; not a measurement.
{"step": "Ta((CH3)3CN)(N(CH3)2)* → Ta((CH3)3CN)* + N(CH3)2*", "face": "ε-TaN(10-11)", "about": "Part of a network of reactions for the thermal atomic layer deposition of TaN on itself. The slab was cut from the crystal at rev-vdW-DF2's lattice (a = 5.210, c = 2.913 Å), and is 9.2 Å thick, with its lowest 58% of atoms held and N outermost. In rev-vdW-DF2 it had the lowest surface energy of 12 endings with the film's own formula, of 4 low-index faces that aren't polar, each in its smallest cell. In rev-vdW-DF2's tests of this slab with Cl, CO and an adatom, a finer k-mesh than the energies' moved an energy of adsorption by up to 0.02 eV (0.7%), a wider cell (where the site was the same) by 0.006 eV (0.3%), and more held layers by 0.03 eV (1.1%), where the percentages are of those energies' mean size. Vibrations are taken on a rigid slab, so by the reduced mass the stretch of a bond to one of its N, other than H's, can be a quarter or more too low. The film is taken to be this form of the crystal, though it may grow in another, or be amorphous.", "method": "Plane-wave PAW DFT in our DFT code. rev-vdW-DF2 made the structures and vibrations, from starts that learned potentials proposed, and r²SCAN+rVV10, optB88-vdW and RPBE are single points on those structures. optB88-vdW is close kin to rev-vdW-DF2, so their agreement shows little, and RPBE has no dispersion, so it binds large fragments too weakly. A star marks what is adsorbed. Each fragment is alone in its cell on a clean face, where a film that grows is crowded and rough. Energies are electronic, with no zero-point energy unless they say so. The slab is Ta48N48, with its lowest 56 atoms held, in a cell of 1.12 nm² by 27.5 Å, with a dipole correction. Its k-mesh is 2×2 shifted for structures and 3×3 shifted for energies, which are extrapolated from a Gaussian smearing of 0.2 eV. Each energy had a search for lower electronic states. rev-vdW-DF2's also tested for a magnet, and the other methods have spin only where it found one. Wavenumbers are with the slab held still, so by the reduced mass the stretch of a bond to one of its atoms is too low, by up to about half where that atom is much the lighter. Reactants and products are each at their lowest found, and apart, from runs that aren't among those timed here. Atoms count as bonded within 1.22 times the sum of their covalent radii plus 0.1 Å, and hollows of different stacking aren't told apart.", "search": "The learned potential PET-MAD began 18 scans and 40 guesses with the bonds half made, and refined the lowest, which it also tried at 24 other places. Another learned potential climbed from 32 copies of the lowest tops. DFT tried 2 of the lowest paths, and a lower one may exist. Moves between sites and conformers are taken to be faster than the step. One calculator jumped between all these structures, which is the likely cause of any warning on its trajectory's energy.", "known_errors": ["Against 15 barriers of small molecules on Ru, Rh, Ir and NiAl, derived from measurements (three are those of functionals that match molecular beams, one of them RPBE), the mean absolute error was 0.41 eV (46% of the mean size) in rev-vdW-DF2, 0.50 (55%) in r²SCAN+rVV10, 0.35 (39%) in optB88-vdW and 0.16 (18%) in RPBE. On average rev-vdW-DF2 put the 7 from the gas 0.56 eV (77%) too low, the 5 splittings on the surface 0.29 eV (31%) too low and the 3 recombinations 0.28 eV (22%) too high. In rev-vdW-DF2, 29 differences between them of over 0.2 eV (0.87 on average) were 58% off, and 86% had the right sign. So rev-vdW-DF2 missed our pass mark (0.2 eV and 25%, with differences under 50% off and 85% right in sign). RPBE met it. Trends between faces are barely tested. No measured case had a halogen, a precursor or a large ligand, or was on Mo or a silicide.", "In all 26 whole reactions that were checked against tabulated enthalpies (of metal halides, carbonyls and RuO₄), all four methods put the way from the gaseous precursor to the film too far uphill, by a mean 1.6 to 1.9 eV a molecule (47% to 57% of the mean size). Their spread doesn't show this error, and how it's shared among the steps is unknown.", "A random 162 steps were searched again on PET-MAD alone, about three times as hard and from another seed. In rev-vdW-DF2 its top was over 0.1 eV lower (about 14% of a typical barrier) in 24, and that much higher in 11. Only 10 of the lower ones were converged saddles that lead to the products, and those were at most 0.5 eV lower.", "As a test of the program alone, VASP made r²SCAN+rVV10 single points on the same structures for 1099 steps of smaller fragments without spin. Its barriers differed from our DFT code's by a mean 0.004 eV (0.6% of their mean size), and by at most 0.03."], "reaction_energy_eV": {"rev-vdW-DF2": 0.38, "r²SCAN+rVV10": 0.4, "optB88-vdW": 0.39, "RPBE": 0.38, "range": "0.02 eV, 5% of their mean size (0.02 eV without RPBE)", "signs": "agree"}, "in_rev-vdW-DF2": {"apart": {"Ta((CH3)3CN)(N(CH3)2)*": "Ta to 1 N and 4 Ta; N to 1 Ta (×2)", "Ta((CH3)3CN)*": "Ta to 1 N and 4 Ta; N to 2 Ta", "N(CH3)2*": "N to 1 Ta"}, "at_the_top": {"bonds_to_the_slab_Å": {"Ta1–N(s)": [2.01, 2.02], "Ta1–Ta(s)": [2.82, 2.9, 2.97, 3.42], "N15–Ta(s)": [2.01], "N20–Ta(s)": [2.04]}, "own_bonds_Å": {"C2–C6": 1.53, "C6–C7": 1.53, "Ta1–C11": 2.7, "C6–C11": 1.54, "Ta1–N15": 2.0, "C6–N15": 1.46, "C16–N20": 1.46, "N20–C21": 1.46}, "bader_charge_e": -0.06, "bader_charges_e": {"Ta1": 1.48, "C2": 0.03, "C6": 0.39, "C7": 0.02, "C11": -0.07, "N15": -1.33, "C16": 0.33, "N20": -1.14, "C21": 0.32}, "work_function_eV": {"clean": 4.28, "with_it": 3.3}, "d_band_centre_of_the_bonded_atoms_when_clean_eV": 0.92, "largest_move_of_a_slab_atom_Å": 0.23, "structure_Å": "Ta1 0.00 0.00 0.95; C2 2.63 0.91 3.70; H3 2.85 0.61 4.73; H4 3.53 1.34 3.24; H5 1.86 1.70 3.70; C6 2.16 -0.29 2.86; C7 3.21 -1.41 2.91; H8 3.37 -1.76 3.94; H9 4.16 -1.05 2.50; H10 2.89 -2.27 2.29; C11 0.81 -0.81 3.40; H12 0.04 0.00 3.37; H13 0.47 -1.69 2.81; H14 0.84 -1.13 4.45; N15 1.92 0.15 1.49; C16 -4.74 2.87 2.16; H17 -5.29 2.06 2.67; H18 -5.44 3.37 1.48; H19 -4.41 3.60 2.93; N20 -3.59 2.33 1.44; C21 -2.83 1.49 2.36; H22 -3.40 0.58 2.64; H23 -2.59 2.04 3.30; H24 -1.87 1.19 1.90; Ta(s) -1.68 0.28 -1.30; Ta(s) 0.24 2.89 -0.86; Ta(s) 0.25 -2.34 -0.85; N(s) 0.41 0.83 -0.84; Ta(s) 2.55 0.22 -0.42; N(s) -1.33 -1.31 0.20; Ta(s) -2.89 2.84 -0.40"}}, "run_times": ["a search for a fragment's poses with the learned potential PET-MAD (120 atoms): 1,362 s on 16 vCPUs (Intel Xeon).", "a search for a step's saddles with the learned potential PET-MAD (120 atoms): 1,581 s on 16 vCPUs (AMD EPYC).", "rev-vdW-DF2 search for a saddle and its ends in our DFT code, with the learned potential PET-MAD choosing the steps (120 atoms): 7,903 s on 16 vCPUs (Intel Xeon).", "rev-vdW-DF2 relaxation of a slab in our DFT code (96 atoms): 72 s on 16 vCPUs (AMD EPYC).", "rev-vdW-DF2 single point on a slab in our DFT code, with a search for lower electronic states, 3 runs (96 to 120 atoms): 88 to 925 s each on 16 vCPUs (AMD EPYC, Intel Xeon).", "r²SCAN+rVV10 single point on a slab in our DFT code, with a search for lower electronic states, 2 runs (96 to 120 atoms): 258 to 280 s each on 16 vCPUs (AMD EPYC).", "optB88-vdW single point on a slab in our DFT code, with a search for lower electronic states, 2 runs (96 to 120 atoms): 127 to 156 s each on 16 vCPUs (AMD EPYC, Intel Xeon).", "RPBE single point on a slab in our DFT code, with a search for lower electronic states, 2 runs (96 to 120 atoms): 103 to 287 s each on 16 vCPUs (Intel Xeon).", "searches for saddles and their ends with a learned potential, and not DFT (120 atoms): 42 s on one shared H100.", "rev-vdW-DF2 force constants of an adsorbate by finite differences in our DFT code, 4 runs (120 atoms): 1,437 to 2,966 s each on 16 vCPUs (AMD EPYC, Intel Xeon)."]}